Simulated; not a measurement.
{"formula": "NiRuRhPt", "space_group": "I-4m2", "property": "plasma frequency and Fermi velocity", "method": {"name": "r²SCAN", "program": "The DFT code and BoltzTraP2 26.3.1", "known_error": "In our tests on 28 metals, its plasma frequencies missed the measured ones by 13% in the median and were mostly too high, most of all in the magnets Fe and FeSn, at 1.7 and 2.6 times the measured."}, "notes": ["BoltzTraP2 interpolated the bands from 11826 irreducible k-points. The sums over the Fermi surface are at 300 K, without spin–orbit coupling. The plasma frequency is Drude's, unscreened. All electrons are taken to have one mean free path λ, which isn't calculated. Correlations that make electrons heavier are left out.", "These are the figures of the magnetic order that is given, and can change much with that order."], "caution": "The crystal's structure or ground state is in some doubt; see the notes after the results.", "structure": {"cell": {"a": 3.745, "c": 7.573}, "sites": [["Ni", "2a", 0, 0, 0], ["Ru", "2b", 0, 0, 0.5], ["Rh", "2c", 0, 0.5, 0.25], ["Pt", "2d", 0, 0.5, 0.75]], "relaxed_in": "r²SCAN", "starting_structure": "a calculated one from the Alexandria database"}, "values": {"plasma_frequency_eV": 4.93, "rms_fermi_velocity_1e5_m_per_s": 3.61, "resistivity_times_mean_free_path_1e-16_ohm_m2": 8.03, "lowest_plasma_frequency_eV": 3.58, "highest_plasma_frequency_eV": 5.48, "resistivity_times_mean_free_path_along_best_axis_1e-16_ohm_m2": 6.74, "resistivity_times_mean_free_path_along_worst_axis_1e-16_ohm_m2": 13.0}, "ground_state": {"method": "r²SCAN", "program": "dft", "energy_above_hull_meV_per_atom": 72, "magnetic_order": "antiferromagnetic"}, "notes_on_the_results": {"notes": ["The plasma frequency is 5.48 eV in the ab plane and 3.58 along c, with a root mean square of 4.93. On their own k-mesh, these sums have 0.95 states per eV and atom at the Fermi level.", "The resistivity times λ is 6.74 × 10⁻¹⁶ Ω m² in the ab plane and 13.0 along c, with a harmonic mean of 8.03.", "The remaining notes are on the crystal's structure and ground state.", "Only some starts reach its moments, and DFT often gives such a metal moments that the real one lacks, so this one's may not be real."]}, "run_times": {"this_property": ["r²SCAN single point with band energies, 39 runs (8 atoms, 2,400 k-points, spin-polarised): from 43 s (bands at 307 k-points) to 3.5 min (bands at 563 k-points) on 16 vCPUs, summing to 64 min.", "BoltzTraP2, band interpolation and Boltzmann transport, 3 runs (8 atoms): from 6 s (18 bands, 216 irreducible k-points) to 26 s (20 bands, 1,440 irreducible k-points) on 4 vCPUs (AMD EPYC), summing to 40 s.", "BoltzTraP2, band interpolation and Boltzmann transport, 2 runs (8 atoms, 20 bands): 54 s (4,337 irreducible k-points) and 7.2 min (11,826 irreducible k-points) on 32 vCPUs.", "Together these used 22 vCPU-hours."]}}